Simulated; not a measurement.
{"material": "amorphous SiO₂/largely crystalline HfO₂ with an oxide layer of 50% Ge and 50% La", "family": "dipole layers between amorphous silica and largely crystalline hafnia", "design": {"dopant": "Ge", "codopant": "La", "share": 50}, "added_cations_1e14_per_cm2": {"Ge": 3.63, "La": 3.63}, "method": "Learned potentials made this structure. NEP89 quenched the two films, and PET-MAD relaxed them, and then, with every mass set to 25 u, melted the middle of the stack at 5000 K, held it at 3200 K for 4.5 ps, cooled it to 1400 K in 9 ps and then to 100 K, and relaxed it. r²SCAN at 500 eV (PAW, Γ point, dipole correction) then relaxed it for up to 12 steps, towards 0.12 eV/Å. Atoms tagged 0 stayed where the potentials put them, and those tagged 2 moved as one body. The undoped stacks' and crystalline oxides' values were calculated beforehand in the DFT code, with the same PAW files. A threshold shift is the vacuum step of a blank, which is the same stack with a layer of HfO₂, less this stack's.", "check_against_measurements": "This method missed its check: for six elements, differences between mean shifts were 0.32 V off, where 0.25 was allowed and predicting no change gives 0.44. That supports a large change's direction, and not its size. The other quantities are unchecked. No measured shift was compared for Ge.", "limits": "There is no silicon channel, gate metal or fixed charge, and the layer was put at the interface by hand. The potentials have no explicit long-range electrostatics. PET-MAD's energies favour large dipoles more than r²SCAN's do, so it probably exaggerates differences between layers. The slab's free faces can set its gap. The melt's height is fixed by an assumed volume for each oxide, which the added thickness mostly repeats.", "note": "This is one small glass. Its step scatters from glass to glass by 0.6 to 1.2 V, depending on the layer, so only the mean of many is a prediction. A state's shares are as the DFT code divides it among the atoms, and another division would give other shares.", "zero_of_the_shifts": "The blank only adds HfO₂ to HfO₂, which should shift nothing, yet its vacuum step lies 0.26 ± 0.05 V from that of the stack with no layer, for an unknown cause. So the zero of these shifts is unsure by about that much, and those from the blank were mostly more negative than the measured ones.", "threshold_shift_of_all_cells_V": {"mean": -0.325, "standard_error": 0.071, "cells": 128, "mean_from_the_stack_with_no_layer": -0.06}, "r2SCAN": {"vacuum_step_hafnia_less_silica_eV": -1.442, "slab_gap_eV": 4.236, "highest_filled_state_shares": {"O": 0.95, "Si": 0.03, "Hf": 0.0, "La": 0.02, "Ge": 0.0}, "lowest_empty_state_shares": {"O": 0.39, "Si": 0.0, "Hf": 0.6, "La": 0.0, "Ge": 0.0}, "threshold_shift_V": 0.435, "largest_force_left_eV_per_angstrom": 0.103, "dopants": {"Ge": {"effective_coordination_number": 4.64, "oxygen_bond_angstrom": 1.816, "share_of_its_oxygens_on_Si": 0.28, "share_of_its_oxygens_on_Hf": 0.67}, "La": {"effective_coordination_number": 4.87, "oxygen_bond_angstrom": 2.413, "share_of_its_oxygens_on_Si": 0.47, "share_of_its_oxygens_on_Hf": 0.47}}, "Si_O_Si_bridges": 40, "oxygens_on_one_Si": 16, "O_O_bonds": 0}, "structure_from_the_learned_potentials": {"cell_angstrom": [10.5, 10.5, 29.0], "elements": "O Si O Si O O O O O O Si O Si O O O O Si O Si O O O Si O O Si O O O O Si Si Si O O Si O Si O O O O O O O Si Si Si O Si O Si Si O Si O O O O Si O Si Si O O O O O O Si O O Hf O O Hf Hf Hf Hf O Hf O O Hf O Hf Hf Hf Hf O Hf O O O Hf O O Hf Hf O O O O O O O O O O O Hf Hf O O O O O Hf O Hf Hf O Hf Hf O O O Hf O O O O O O O Hf O O O O O O O O La O O O O La O O O O Ge O Ge Ge La Ge La O O O O", "tags": "0111001110100100101001000110011000001110001100011101000001111011111110112112122221121222211112211221122221221212112122212112111222211211111212111111111111111111111111", "positions_angstrom": [[3.092, 1.121, 7.446], [0.704, 9.522, 10.539], [5.123, 6.156, 9.873], [6.233, 9.669, 10.712], [2.183, 6.984, 5.655], [3.866, 6.94, 7.696], [1.876, 2.42, 9.175], [10.394, 8.276, 9.864], [5.637, 2.318, 12.561], [9.058, 6.115, 8.364], [2.74, 10.025, 12.787], [5.565, 9.463, 7.288], [1.804, 0.98, 8.412], [8.17, 1.366, 10.034], [3.583, 2.873, 5.632], [0.832, 9.074, 6.294], [7.31, 3.813, 10.35], [8.568, 6.41, 6.854], [1.672, 10.251, 9.452], [7.041, 9.083, 7.85], [3.903, 4.361, 7.929], [10.165, 6.696, 17.83], [1.005, 6.893, 7.967], [4.42, 4.039, 6.415], [9.868, 6.897, 5.964], [5.42, 8.406, 11.227], [8.59, 0.655, 11.405], [9.535, 0.22, 5.286], [8.294, 2.97, 7.915], [3.924, 9.081, 13.222], [3.211, 0.947, 12.104], [8.001, 0.454, 5.818], [0.483, 0.132, 6.02], [3.167, 1.306, 5.841], [6.786, 10.088, 5.08], [8.024, 4.979, 6.231], [2.578, 3.53, 10.138], [7.124, 6.502, 11.884], [3.541, 2.986, 16.969], [7.524, 7.674, 7.096], [7.779, 2.079, 5.64], [0.487, 0.898, 7.467], [7.028, 9.105, 9.423], [9.661, 4.17, 12.396], [7.997, 10.326, 7.347], [5.934, 3.531, 6.622], [3.774, 6.914, 6.051], [8.34, 2.936, 9.528], [4.611, 1.69, 11.536], [1.691, 9.231, 11.799], [7.532, 3.424, 6.563], [4.682, 6.35, 12.597], [3.947, 5.738, 8.802], [5.308, 9.598, 5.691], [4.627, 8.132, 5.34], [0.841, 7.464, 6.443], [4.285, 0.281, 5.274], [8.619, 1.602, 12.719], [7.527, 9.94, 11.729], [0.501, 6.207, 15.38], [9.657, 6.508, 16.25], [4.343, 5.45, 5.587], [10.377, 6.766, 9.16], [5.609, 6.776, 11.349], [4.895, 3.395, 17.79], [0.148, 5.806, 10.414], [3.979, 2.894, 10.624], [2.739, 5.132, 9.772], [2.5, 8.31, 20.22], [1.712, 0.873, 5.209], [10.459, 4.322, 11.034], [3.619, 1.67, 16.087], [3.65, 3.015, 21.913], [1.176, 8.23, 18.584], [0.173, 10.307, 18.883], [8.85, 8.262, 23.868], [3.941, 10.074, 19.876], [10.147, 3.011, 23.496], [2.236, 8.263, 22.395], [4.899, 3.011, 23.497], [6.37, 10.011, 22.105], [6.318, 4.856, 18.519], [7.648, 4.739, 20.248], [8.899, 6.51, 21.91], [8.854, 9.847, 19.778], [8.85, 1.264, 23.867], [10.147, 6.51, 23.495], [10.148, 10.01, 23.496], [7.484, 1.261, 22.392], [4.311, 7.476, 14.29], [7.504, 6.478, 18.269], [3.977, 2.968, 19.885], [2.173, 6.444, 18.442], [8.899, 10.01, 21.91], [3.601, 8.264, 23.871], [3.828, 6.555, 19.641], [0.256, 2.51, 19.203], [3.6, 4.768, 23.872], [2.234, 4.764, 22.396], [8.903, 6.561, 19.7], [1.02, 1.044, 16.865], [0.791, 4.761, 23.918], [3.6, 1.264, 23.87], [8.85, 4.763, 23.868], [1.122, 6.513, 22.107], [1.456, 3.646, 11.355], [8.901, 3.011, 21.909], [6.044, 8.26, 23.916], [8.118, 1.252, 20.173], [6.372, 3.011, 22.107], [8.141, 3.038, 14.782], [4.898, 10.01, 23.497], [1.154, 4.527, 18.518], [2.725, 10.234, 18.26], [6.043, 1.261, 23.918], [8.846, 1.571, 16.536], [1.121, 3.011, 22.108], [1.122, 10.013, 22.108], [7.485, 4.761, 22.392], [4.992, 1.251, 19.796], [2.234, 1.262, 22.396], [9.887, 10.218, 16.609], [4.91, 8.418, 19.354], [7.484, 8.262, 22.392], [2.669, 10.316, 16.092], [2.479, 4.595, 20.182], [1.441, 3.647, 14.309], [3.65, 10.012, 21.912], [4.898, 6.51, 23.496], [6.371, 6.511, 22.105], [3.65, 6.514, 21.912], [6.18, 7.457, 14.978], [2.378, 1.212, 20.281], [0.792, 8.262, 23.92], [9.783, 0.232, 14.605], [7.135, 10.377, 14.77], [8.931, 3.083, 19.781], [10.145, 4.89, 19.766], [8.566, 5.308, 15.967], [0.792, 1.26, 23.92], [7.692, 8.268, 20.295], [6.043, 4.76, 23.918], [5.023, 4.75, 20.063], [4.958, 6.245, 17.968], [9.873, 3.347, 9.881], [7.82, 8.351, 13.766], [5.315, 0.486, 10.616], [0.04, 3.904, 16.933], [2.578, 2.679, 18.321], [7.924, 3.555, 17.986], [7.229, 4.085, 12.569], [10.111, 0.06, 11.213], [8.332, 9.61, 17.844], [2.688, 4.351, 16.619], [4.01, 8.853, 16.001], [8.237, 1.213, 14.721], [1.984, 0.052, 14.142], [8.881, 3.513, 16.428], [1.376, 1.17, 18.676], [0.628, 2.03, 13.233], [1.797, 5.054, 15.206], [6.218, 8.236, 17.294], [3.029, 6.128, 14.718], [10.195, 8.13, 19.92], [9.046, 7.943, 15.722], [1.045, 8.971, 16.665]]}, "structure_after_r2SCAN": {"cell_angstrom": [10.5, 10.5, 29.0], "elements": "O Si O Si O O O O O O Si O Si O O O O Si O Si O O O Si O O Si O O O O Si Si Si O O Si O Si O O O O O O O Si Si Si O Si O Si Si O Si O O O O Si O Si Si O O O O O O Si O O Hf O O Hf Hf Hf Hf O Hf O O Hf O Hf Hf Hf Hf O Hf O O O Hf O O Hf Hf O O O O O O O O O O O Hf Hf O O O O O Hf O Hf Hf O Hf Hf O O O Hf O O O O O O O Hf O O O O O O O O La O O O O La O O O O Ge O Ge Ge La Ge La O O O O", "tags": "0111001110100100101001000110011000001110001100011101000001111011111110112112122221121222211112211221122221221212112122212112111222211211111212111111111111111111111111", "positions_angstrom": [[3.092, 1.121, 7.446], [0.699, 9.467, 10.465], [5.123, 6.162, 9.848], [6.189, 9.588, 10.731], [2.183, 6.984, 5.655], [3.866, 6.94, 7.696], [1.846, 2.414, 9.181], [10.342, 8.249, 9.817], [5.52, 2.17, 12.644], [9.058, 6.115, 8.364], [2.613, 9.865, 12.775], [5.565, 9.463, 7.288], [1.804, 0.98, 8.412], [8.161, 1.268, 9.954], [3.583, 2.873, 5.632], [0.832, 9.074, 6.294], [7.204, 3.662, 10.345], [8.568, 6.41, 6.854], [1.685, 10.218, 9.415], [7.041, 9.083, 7.85], [3.903, 4.361, 7.929], [9.696, 6.271, 17.787], [1.005, 6.893, 7.967], [4.42, 4.039, 6.415], [9.868, 6.897, 5.964], [5.447, 8.327, 11.352], [8.579, 0.549, 11.318], [9.535, 0.22, 5.286], [8.294, 2.97, 7.915], [3.775, 8.932, 13.266], [3.104, 0.811, 12.16], [8.001, 0.454, 5.818], [0.483, 0.132, 6.02], [3.167, 1.306, 5.841], [6.786, 10.088, 5.08], [8.024, 4.979, 6.231], [2.54, 3.504, 10.182], [6.942, 6.315, 11.986], [3.068, 2.559, 16.935], [7.524, 7.674, 7.096], [7.779, 2.079, 5.64], [0.487, 0.898, 7.467], [6.932, 9.027, 9.414], [9.564, 4.157, 12.408], [7.997, 10.326, 7.347], [5.934, 3.531, 6.622], [3.774, 6.914, 6.051], [8.294, 2.864, 9.523], [4.505, 1.566, 11.597], [1.664, 9.068, 11.697], [7.532, 3.424, 6.563], [4.414, 6.254, 12.496], [3.947, 5.738, 8.802], [5.308, 9.598, 5.691], [4.627, 8.132, 5.34], [0.841, 7.464, 6.443], [4.285, 0.281, 5.274], [8.573, 1.477, 12.638], [7.543, 9.83, 11.66], [0.17, 5.816, 15.393], [9.274, 6.114, 16.183], [4.343, 5.45, 5.587], [10.373, 6.731, 9.151], [5.479, 6.68, 11.377], [4.426, 2.914, 17.776], [0.118, 5.772, 10.415], [3.895, 2.791, 10.698], [2.76, 5.098, 9.795], [1.973, 7.855, 20.168], [1.712, 0.873, 5.209], [10.4, 4.293, 11.064], [3.15, 1.254, 16.045], [3.105, 2.528, 21.849], [0.675, 7.784, 18.527], [-0.328, 9.844, 18.817], [8.305, 7.774, 23.804], [3.418, 9.608, 19.83], [9.602, 2.523, 23.432], [1.691, 7.776, 22.331], [4.354, 2.524, 23.433], [5.826, 9.524, 22.041], [5.814, 4.386, 18.478], [7.123, 4.248, 20.186], [8.354, 6.023, 21.846], [8.352, 9.376, 19.708], [8.305, 0.776, 23.803], [9.602, 6.023, 23.431], [9.603, 9.523, 23.432], [6.939, 0.774, 22.328], [4.024, 7.24, 14.25], [7.03, 5.983, 18.201], [3.47, 2.51, 19.842], [1.684, 5.995, 18.409], [8.354, 9.523, 21.846], [3.056, 7.777, 23.807], [3.331, 6.101, 19.596], [-0.266, 2.039, 19.136], [3.056, 4.28, 23.808], [1.69, 4.277, 22.332], [8.406, 6.094, 19.638], [0.548, 0.592, 16.798], [0.246, 4.274, 23.854], [3.056, 0.777, 23.806], [8.306, 4.275, 23.804], [0.577, 6.026, 22.043], [1.393, 3.622, 11.371], [8.356, 2.524, 21.845], [5.499, 7.773, 23.852], [7.605, 0.777, 20.108], [5.827, 2.523, 22.043], [7.828, 2.691, 14.709], [4.353, 9.523, 23.433], [0.665, 4.08, 18.477], [2.244, 9.793, 18.2], [5.498, 0.774, 23.854], [8.418, 1.145, 16.436], [0.577, 2.524, 22.044], [0.577, 9.526, 22.044], [6.94, 4.274, 22.328], [4.464, 0.787, 19.802], [1.689, 0.775, 22.332], [9.411, 9.75, 16.529], [4.395, 7.947, 19.354], [6.939, 7.774, 22.329], [2.217, 9.894, 16.045], [1.957, 4.107, 20.142], [1.315, 3.374, 14.272], [3.105, 9.525, 21.848], [4.353, 6.023, 23.432], [5.826, 6.023, 22.041], [3.106, 6.027, 21.848], [5.855, 7.19, 14.96], [1.84, 0.736, 20.22], [0.248, 7.774, 23.856], [9.343, -0.271, 14.518], [6.689, 10.168, 14.514], [8.417, 2.604, 19.713], [9.624, 4.419, 19.695], [8.193, 4.92, 15.901], [0.248, 0.773, 23.856], [7.176, 7.798, 20.213], [5.498, 4.273, 23.854], [4.509, 4.292, 20.027], [4.47, 5.786, 17.937], [9.804, 3.305, 9.927], [7.542, 8.156, 13.696], [5.241, 0.384, 10.666], [-0.383, 3.448, 16.878], [2.083, 2.229, 18.263], [7.45, 3.112, 17.896], [7.141, 3.893, 12.578], [10.128, 0.019, 11.15], [7.832, 9.17, 17.774], [2.29, 3.976, 16.638], [3.602, 8.479, 16.002], [7.908, 0.88, 14.625], [1.682, -0.22, 14.058], [8.462, 3.118, 16.377], [0.874, 0.719, 18.605], [0.47, 1.83, 13.171], [1.549, 4.782, 15.202], [5.765, 7.784, 17.296], [2.785, 5.846, 14.731], [9.687, 7.674, 19.873], [8.703, 7.572, 15.676], [0.608, 8.542, 16.6]]}, "run_times": ["melt and quench of 2 cells with the learned potential PET-MAD, 64 runs (166 atoms): 2,904 to 7,029 s each on 4 vCPUs (AMD EPYC, Intel Xeon).", "r²SCAN relaxation, 128 runs (166 atoms): 100 to 1,535 s each on 16 vCPUs (AMD EPYC, Intel Xeon).", "HSE06 single point, 4 runs (166 atoms): 404 to 807 s each on 16 vCPUs (AMD EPYC, Intel Xeon)."]}